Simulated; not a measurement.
{"step": "Zr(MeCp)* → Zr* + (MeCp)*", "abbreviations": {"MeCp": "methylcyclopentadienyl, C6H7"}, "face": "D0₂₃-ZrAl₃(110)", "about": "Part of a network of reactions for the thermal atomic layer deposition of ZrAl3 on itself. The slab was cut from the crystal at rev-vdW-DF2's lattice (a = 4.007, c = 17.296 Å), and is 8.6 Å thick, with its lowest 57% of atoms held and Al outermost. In rev-vdW-DF2 it had the lowest surface energy of 26 endings of 5 low-index faces that aren't polar, each in its smallest cell, at chemical potentials midway between those of the film's equilibria with its two neighbouring solids. In rev-vdW-DF2's tests of this slab with Cl, CO and an adatom, a finer k-mesh than the energies' moved an energy of adsorption by up to 0.03 eV (1.9%), a wider cell (where the site was the same) by 0.01 eV (0.7%), and more held layers by 0.05 eV (3.6%), where the percentages are of those energies' mean size. The film is taken to be this form of the crystal, though it may grow in another, or be amorphous.", "method": "Plane-wave PAW DFT in our DFT code. rev-vdW-DF2 made the structures and vibrations, from starts that learned potentials proposed, and r²SCAN+rVV10, optB88-vdW and RPBE are single points on those structures. optB88-vdW is close kin to rev-vdW-DF2, so their agreement shows little, and RPBE has no dispersion, so it binds large fragments too weakly. A star marks what is adsorbed. Each fragment is alone in its cell on a clean face, where a film that grows is crowded and rough. Energies are electronic, with no zero-point energy unless they say so. The slab is Al66Zr18, with its lowest 48 atoms held, in a cell of 1.47 nm² by 27.5 Å, with a dipole correction. Its k-mesh is 2×2 shifted for structures and 3×3 shifted for energies, which are extrapolated from a Gaussian smearing of 0.2 eV. Each energy had a search for lower electronic states. rev-vdW-DF2's also tested for a magnet, and the other methods have spin only where it found one. Wavenumbers are with the slab held still, so by the reduced mass the stretch of a bond to one of its atoms is too low, by up to about half where that atom is much the lighter. Reactants and products are each at their lowest found, and apart, from runs that aren't among those timed here. Atoms count as bonded within 1.22 times the sum of their covalent radii plus 0.1 Å, and hollows of different stacking aren't told apart.", "search": "The learned potential PET-MAD began 32 scans, and refined the lowest, which it also tried at 24 other places. Another learned potential climbed from 32 copies of the lowest tops. DFT tried 2 of the lowest paths, and a lower one may exist. Moves between sites and conformers are taken to be faster than the step. One calculator jumped between all these structures, which is the likely cause of any warning on its trajectory's energy.", "known_errors": ["Against 15 barriers of small molecules on Ru, Rh, Ir and NiAl, derived from measurements (three are those of functionals that match molecular beams, one of them RPBE), the mean absolute error was 0.41 eV (46% of the mean size) in rev-vdW-DF2, 0.50 (55%) in r²SCAN+rVV10, 0.35 (39%) in optB88-vdW and 0.16 (18%) in RPBE. On average rev-vdW-DF2 put the 7 from the gas 0.56 eV (77%) too low, the 5 splittings on the surface 0.29 eV (31%) too low and the 3 recombinations 0.28 eV (22%) too high. In rev-vdW-DF2, 29 differences between them of over 0.2 eV (0.87 on average) were 58% off, and 86% had the right sign. So rev-vdW-DF2 missed our pass mark (0.2 eV and 25%, with differences under 50% off and 85% right in sign). RPBE met it. Trends between faces are barely tested. No measured case had a halogen, a precursor or a large ligand, or was on Mo or a silicide.", "In all 26 whole reactions that were checked against tabulated enthalpies (of metal halides, carbonyls and RuO₄), all four methods put the way from the gaseous precursor to the film too far uphill, by a mean 1.6 to 1.9 eV a molecule (47% to 57% of the mean size). Their spread doesn't show this error, and how it's shared among the steps is unknown.", "A random 162 steps were searched again on PET-MAD alone, about three times as hard and from another seed. In rev-vdW-DF2 its top was over 0.1 eV lower (about 14% of a typical barrier) in 24, and that much higher in 11. Only 10 of the lower ones were converged saddles that lead to the products, and those were at most 0.5 eV lower.", "As a test of the program alone, VASP made r²SCAN+rVV10 single points on the same structures for 1099 steps of smaller fragments without spin. Its barriers differed from our DFT code's by a mean 0.004 eV (0.6% of their mean size), and by at most 0.03."], "outcome": "The top is a saddle that was converged on DFT's forces, with a negative curvature along its mode. DFT relaxations from its two sides gave the structures before and after it. Those could stop at 0.05 eV/Å, so either may be a shelf and no true minimum.", "top_above_the_reactants_eV": {"rev-vdW-DF2": 2.31, "r²SCAN+rVV10": 2.4, "optB88-vdW": 2.29, "RPBE": 2.43, "range": "0.14 eV, 6% of their mean size (0.11 eV without RPBE)"}, "reaction_energy_eV": {"rev-vdW-DF2": 1.95, "r²SCAN+rVV10": 2.03, "optB88-vdW": 1.94, "RPBE": 2.0, "range": "0.09 eV, 5% of their mean size (0.09 eV without RPBE)", "signs": "agree"}, "rates": {"about": "By transition-state theory, at kT/h over the highest in free energy of the top and the two sides, with no tunnelling, diffusion or count of equivalent paths. Where two fragments meet, a constant is per site, and is to be multiplied by both coverages. The adsorbate's atoms vibrate harmonically on a rigid slab, with imaginary modes and those under 50 cm⁻¹ raised to that, which understates the entropy of what is loosely bound.", "°C": [200, 300, 400], "forward": {"rev-vdW-DF2_zero_point_change_to_the_top_eV": -0.06, "rev-vdW-DF2_prefactor_over_the_top_at_300_°C_per_s": "1.1e+12", "log10_rate_constant_per_s": {"rev-vdW-DF2": [-11.9, -7.7, -4.8], "r²SCAN+rVV10": [-12.8, -8.5, -5.4], "optB88-vdW": [-11.7, -7.6, -4.6], "RPBE": [-13.2, -8.8, -5.7], "range": [1.5, 1.2, 1.1], "range_without_RPBE": [1.1, 0.9, 0.8]}}, "backward": {"rev-vdW-DF2_zero_point_change_to_the_top_eV": -0.02, "rev-vdW-DF2_prefactor_over_the_top_at_300_°C_per_s": "6.2e+11", "log10_rate_constant_per_s": {"rev-vdW-DF2": [8.3, 8.9, 9.3], "r²SCAN+rVV10": [8.1, 8.8, 9.2], "optB88-vdW": [8.3, 8.9, 9.3], "RPBE": [7.5, 8.2, 8.7], "range": [0.8, 0.7, 0.6], "range_without_RPBE": [0.2, 0.1, 0.1]}}}, "in_rev-vdW-DF2": {"apart": {"Zr(MeCp)*": "Zr to 5 Al", "Zr*": "Zr to 5 Al and 2 Zr", "(MeCp)*": "C to 1 Al (×2)"}, "along_the_path": {"before": {"eV_against_the_top_on_the_structures_mesh": -2.31, "parting_Zr1–C6_Å": 2.54, "bonded": "Zr to 5 Al"}, "top": {"eV_against_the_top_on_the_structures_mesh": 0.0, "parting_Zr1–C6_Å": 3.85, "bonded": "Zr to 5 Al and 1 Zr; C to 1 Al (×2)"}, "after": {"eV_against_the_top_on_the_structures_mesh": -0.33, "parting_Zr1–C6_Å": 4.91, "bonded": "Zr to 5 Al and 1 Zr; C to 1 Al (×2)"}}, "at_the_top": {"bonds_to_the_slab_Å": {"Zr1–Al(s)": [2.69, 2.81, 2.83, 2.86, 2.87], "Zr1–Zr(s)": [3.85], "C7–Al(s)": [2.46], "C9–Al(s)": [2.24]}, "own_bonds_Å": {"Zr1–C2": 2.8, "Zr1–H3": 2.22, "C2–C6": 1.49, "C6–C7": 1.41, "C7–C9": 1.45, "C9–C11": 1.44, "C6–C13": 1.42, "C11–C13": 1.39}, "bader_charge_e": -0.07, "bader_charges_e": {"Zr1": 0.72, "C2": -0.04, "C6": -0.03, "C7": -0.2, "C9": -0.4, "C11": -0.08, "C13": -0.06}, "work_function_eV": {"clean": 4.21, "with_it": 3.85}, "d_band_centre_of_the_bonded_atoms_when_clean_eV": 1.24, "largest_move_of_a_slab_atom_Å": 0.41, "wavenumbers_cm-1": "48i 51 72 104 118 138 152 178 225 250 306 443 570 607 631 700 763 777 825 841 918 951 1008 1018 1048 1053 1219 1225 1289 1315 1352 1386 1412 1474 1493 2481 2841 2973 3080 3095 3105 3113", "structure_Å": "Zr1 0.00 0.00 1.17; C2 1.51 1.37 3.08; H3 0.92 1.74 2.18; H4 1.43 0.26 3.22; H5 1.02 1.85 3.94; C6 2.93 1.77 2.92; C7 4.00 0.93 2.57; H8 3.99 -0.16 2.58; C9 5.17 1.75 2.34; H10 6.19 1.37 2.37; C11 4.77 3.10 2.62; H12 5.42 3.98 2.58; C13 3.41 3.11 2.94; H14 2.81 4.00 3.14; Zr(s) 2.08 1.88 -1.47; Al(s) 0.01 -0.06 -1.53; Al(s) 0.54 -2.57 0.12; Al(s) 2.51 -0.57 0.04; Al(s) -0.50 2.45 -0.21; Al(s) -2.51 0.43 -0.17; Al(s) 4.54 1.41 0.22"}}, "run_times": ["a search for a fragment's poses with the learned potential PET-MAD (98 atoms): 733 s on 16 vCPUs (AMD EPYC).", "a search for a step's saddles with the learned potential PET-MAD (98 atoms): 2,949 s on 16 vCPUs (Intel Xeon).", "rev-vdW-DF2 search for a saddle and its ends in our DFT code, with the learned potential PET-MAD choosing the steps (98 atoms): 2,065 s on 16 vCPUs (Intel Xeon).", "rev-vdW-DF2 relaxation of a slab in our DFT code (84 atoms): 34 s on 16 vCPUs (Intel Xeon).", "rev-vdW-DF2 single point on a slab in our DFT code, with a search for lower electronic states, 3 runs (84 to 98 atoms): 20 to 796 s each on 16 vCPUs (AMD EPYC, Intel Xeon).", "r²SCAN+rVV10 single point on a slab in our DFT code, with a search for lower electronic states, 2 runs (84 to 98 atoms): 112 to 118 s each on 16 vCPUs (AMD EPYC).", "optB88-vdW single point on a slab in our DFT code, with a search for lower electronic states, 2 runs (84 to 98 atoms): 52 to 71 s each on 16 vCPUs (AMD EPYC).", "RPBE single point on a slab in our DFT code, with a search for lower electronic states, 2 runs (84 to 98 atoms): 30 to 50 s each on 16 vCPUs (AMD EPYC, Intel Xeon).", "searches for saddles and their ends with a learned potential, and not DFT (98 atoms): 32 s on one shared H100.", "rev-vdW-DF2 force constants of an adsorbate by finite differences in our DFT code, 3 runs (98 atoms): 550 to 957 s each on 16 vCPUs (Intel Xeon)."]}